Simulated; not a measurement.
{"layers_of": "Si", "formula": "Si", "series": "Only the coverage changes.", "face": "Rh(111)", "about": "Part of a network of reactions for the thermal atomic layer deposition of Rh on itself. The slab was cut from the crystal at rev-vdW-DF2's lattice (a = 3.811 Å), and is 6.6 Å thick, with its lowest 50% of atoms held. In rev-vdW-DF2's tests of this slab with Cl, CO and an adatom, a finer k-mesh than the energies' moved an energy of adsorption by up to 0.01 eV (0.6%), a wider cell (where the site was the same) by 0.04 eV (2.1%), and more held layers by 0.06 eV (3.0%), where the percentages are of those energies' mean size. The clean slab has no moment in rev-vdW-DF2, but r²SCAN+rVV10 has a magnetic state that is 3 meV an atom lower, which isn't used.", "method": "Plane-wave PAW DFT in our DFT code. rev-vdW-DF2 made the structures and vibrations, from starts that learned potentials proposed, and r²SCAN+rVV10, optB88-vdW and RPBE are single points on those structures. optB88-vdW is close kin to rev-vdW-DF2, so their agreement shows little. RPBE has no dispersion, so it binds large fragments too weakly, to the slab and to each other. A star marks what is adsorbed. Energies are electronic, with no zero-point energy unless they say so. PET-MAD ran with D3 dispersion. The slab is Rh64, with its lowest 32 atoms held, in a cell of 1.01 nm² by 22.5 Å, with a dipole correction. Its k-mesh is 2×2 shifted for structures and 3×3 shifted for energies, which are extrapolated from a Gaussian smearing of 0.2 eV. Each energy had a search for lower electronic states. rev-vdW-DF2's also tested for a magnet, and the other methods have spin only where it found one. Each layer is the lowest that was found with every copy whole and touching the slab, and with no atom of the slab over about 1.8 Å from its site. It has to repeat with the cell, so an order that doesn't fit is missed. Copies may not come within bonding distance, of about 1.25 single bonds, except by metal, Si or B atoms, or as bare P. Nothing here tests a layer against breaking up, or against a compound of the film.", "known_errors": ["Against 9 binding energies of H, O and small molecules on Ru, Rh and Ir, derived from measurements, the mean absolute error was 0.33 eV (29% of the mean size) in rev-vdW-DF2, 0.49 (43%) in r²SCAN+rVV10, 0.33 (29%) in optB88-vdW and 0.29 (25%) in RPBE. In rev-vdW-DF2, all of them were too strong. RPBE's error is mostly that of NH₃ and two alkanes, which it binds too weakly or not at all. In rev-vdW-DF2, 7 differences between them of over 0.2 eV (0.61 on average) were 25% off, and 100% had the right sign. So rev-vdW-DF2 missed our pass mark (0.2 eV and 25%, with differences under 50% off and 85% right in sign). Trends between faces are barely tested. No measured case had a halogen, a precursor or a large ligand, or was on Mo or a compound.", "Against the 7 densest layers seen in vacuum on Ru and Rh, the mean absolute error was 0.10 of a layer (17% of the mean size) in rev-vdW-DF2, 0.14 (23%) in r²SCAN+rVV10, 0.10 (17%) in optB88-vdW and 0.08 (14%) in RPBE. Ours end where one more molecule binds by under 30 kT, partly at assumed temperatures, and Cl's and Br's were 56% and 31% too dense in rev-vdW-DF2, though slow sticking may limit the measured ones. Against 2 measured falls of binding with coverage on Ru, the mean absolute error was 0.18 eV (41% of the mean size) in rev-vdW-DF2, 0.15 (34%) in r²SCAN+rVV10, 0.18 (40%) in optB88-vdW and 0.07 (16%) in RPBE. So rev-vdW-DF2 met our pass mark (20% in the layers, and 0.2 eV and 50% in the falls). No measured case was of a large ligand, or on Mo or a compound.", "For 42 random fragments and faces, a search twice as long from another seed differed by 0.010 eV a copy on average over 216 counts (4% of their mean change with coverage), and 0.24 at worst, where no atom of the slab had moved by over 0.8 Å. Where one had, it was 0.037 eV a copy on average over 69 counts (11% of their mean change with coverage), and 0.23 at worst.", "In 54 random cases with no spin in the narrower cells, VASP's r²SCAN+rVV10 gave the changes in a copy's mean energy with coverage within 0.011 eV of this program's on average (2.4% of their mean size), and 0.05 eV at worst."], "search": "At each count the learned potential PET-MAD began 64 to 80 relaxations, of ordered and random arrangements and of changes to the lowest. Another learned potential also ranked the lowest, with short anneals. DFT relaxed up to 4 of each count, and a lower one may exist.", "reaction": "SiH4(g) → Si* + 2 H2(g)", "how_to_read": "A further copy's energy is the mean for those added since the row before. Structures have z from the clean slab's highest atom. Only the last listed copy vibrates, with everything else still, and it needn't be a typical one.", "clean_face_in_rev-vdW-DF2": {"sides_Å": [[10.78, 0.0], [-5.39, 9.34]], "repeats_of_its_smallest_cell": 16, "work_function_eV": 5.43, "highest_atoms_Å": "Rh -0.01 0.00 -2.17; Rh -1.35 2.34 -2.17; Rh -2.70 4.67 -2.17; Rh -4.05 7.00 -2.17; Rh 2.69 0.00 -2.17; Rh 1.34 2.34 -2.17; Rh -0.01 4.67 -2.17; Rh -1.35 7.01 -2.17; Rh 5.38 0.00 -2.17; Rh 4.04 2.34 -2.17; Rh 2.69 4.67 -2.17; Rh 1.34 7.01 -2.17; Rh 8.08 0.00 -2.17; Rh 6.73 2.34 -2.17; Rh 5.38 4.67 -2.17; Rh 4.04 7.01 -2.17; Rh -0.01 1.56 0.00; Rh -1.35 3.89 0.00; Rh -2.70 6.23 0.00; Rh -4.05 8.56 0.00; Rh 2.69 1.56 0.00; Rh 1.34 3.89 0.00; Rh -0.01 6.23 0.00; Rh -1.36 8.56 0.00; Rh 5.38 1.56 0.00; Rh 4.04 3.89 0.00; Rh 2.69 6.23 0.00; Rh 1.34 8.56 0.00; Rh 8.08 1.56 0.00; Rh 6.73 3.89 0.00; Rh 5.38 6.23 0.00; Rh 4.03 8.56 0.00"}, "layers": [{"copies": 1, "per_nm²": 1.0, "each_further_copy_eV": {"rev-vdW-DF2": -1.49, "r²SCAN+rVV10": -1.54, "optB88-vdW": -1.37, "RPBE": -1.06, "range": "0.48 eV, 35% of their mean size (0.17 eV without RPBE)", "signs": "agree"}, "in_rev-vdW-DF2": {"copies_by_their_bonds": {"Si to 3 Rh": 1}, "bonds_to_the_slab_Å": {"Si–Rh": "2.31"}, "mean_bader_charge_e": 0.81, "work_function_eV": 5.3, "largest_move_of_a_slab_atom_Å": 0.11, "the_last_copy's_wavenumbers_cm-1": "209 211 332", "structure_Å": "Si 1.34 7.00 1.68"}}, {"copies": 4, "per_nm²": 4.0, "each_further_copy_eV": {"rev-vdW-DF2": -1.45, "r²SCAN+rVV10": -1.46, "optB88-vdW": -1.34, "RPBE": -1.0, "range": "0.46 eV, 35% of their mean size (0.12 eV without RPBE)", "signs": "agree"}, "mean_of_all_copies_eV": {"rev-vdW-DF2": -1.46, "r²SCAN+rVV10": -1.48, "optB88-vdW": -1.35, "RPBE": -1.01}, "in_rev-vdW-DF2": {"copies_by_their_bonds": {"Si to 3 Rh": 4}, "bonds_to_the_slab_Å": {"Si–Rh": "2.31 to 2.32"}, "to_the_nearest_other_copy_Å": "4.67", "mean_bader_charge_e": 0.79, "work_function_eV": 5.05, "largest_move_of_a_slab_atom_Å": 0.09, "the_last_copy's_wavenumbers_cm-1": "199 202 337", "structure_Å": "Si -0.02 9.35 1.72; Si 4.02 7.02 1.72; Si 8.06 4.68 1.72; Si 1.33 2.35 1.72"}}, {"copies": 6, "per_nm²": 6.0, "each_further_copy_eV": {"rev-vdW-DF2": -1.39, "r²SCAN+rVV10": -1.38, "optB88-vdW": -1.24, "RPBE": -0.99, "range": "0.40 eV, 32% of their mean size (0.15 eV without RPBE)", "signs": "agree"}, "mean_of_all_copies_eV": {"rev-vdW-DF2": -1.43, "r²SCAN+rVV10": -1.45, "optB88-vdW": -1.31, "RPBE": -1.01}, "in_rev-vdW-DF2": {"copies_by_their_bonds": {"Si to 3 Rh": 6}, "bonds_to_the_slab_Å": {"Si–Rh": "2.31 to 2.39"}, "to_the_nearest_other_copy_Å": "2.85 to 2.86", "contacts_of_bonding_length_between_copies": {"Si–Si": 3}, "mean_bader_charge_e": 0.72, "work_function_eV": 5.05, "largest_move_of_a_slab_atom_Å": 0.1, "the_last_copy's_wavenumbers_cm-1": "183 207 323", "structure_Å": "Si 5.47 4.73 1.79; Si -1.35 6.91 1.79; Si 9.51 2.38 1.79; Si 2.60 0.04 1.79; Si 2.70 9.24 1.80; Si 2.62 4.71 1.79"}}, {"copies": 8, "per_nm²": 7.9, "each_further_copy_eV": {"rev-vdW-DF2": -1.36, "r²SCAN+rVV10": -1.31, "optB88-vdW": -1.23, "RPBE": -0.89, "range": "0.47 eV, 39% of their mean size (0.13 eV without RPBE)", "signs": "agree"}, "mean_of_all_copies_eV": {"rev-vdW-DF2": -1.41, "r²SCAN+rVV10": -1.41, "optB88-vdW": -1.29, "RPBE": -0.98}, "in_rev-vdW-DF2": {"copies_by_their_bonds": {"Si to 3 Rh": 8}, "bonds_to_the_slab_Å": {"Si–Rh": "2.31 to 2.38"}, "to_the_nearest_other_copy_Å": "3.18 to 3.19", "mean_bader_charge_e": 0.69, "work_function_eV": 5.09, "largest_move_of_a_slab_atom_Å": 0.11, "the_last_copy's_wavenumbers_cm-1": "174 199 319", "structure_Å": "Si 1.33 10.05 1.88; Si -4.06 10.05 1.88; Si 4.04 2.43 1.85; Si 9.43 2.43 1.85; Si 4.04 7.09 1.85; Si 1.33 5.38 1.88; Si 6.72 5.38 1.88; Si -1.35 7.10 1.85"}}, {"copies": 10, "per_nm²": 9.9, "each_further_copy_eV": {"rev-vdW-DF2": -1.02, "r²SCAN+rVV10": -1.08, "optB88-vdW": -0.78, "RPBE": -0.79, "range": "0.30 eV, 33% of their mean size (0.30 eV without RPBE)", "signs": "agree"}, "mean_of_all_copies_eV": {"rev-vdW-DF2": -1.34, "r²SCAN+rVV10": -1.35, "optB88-vdW": -1.19, "RPBE": -0.94}, "in_rev-vdW-DF2": {"copies_by_their_bonds": {"Si to 3 Rh": 10}, "bonds_to_the_slab_Å": {"Si–Rh": "2.33 to 2.43"}, "to_the_nearest_other_copy_Å": "2.66 to 2.75", "contacts_of_bonding_length_between_copies": {"Si–Si": 10}, "mean_bader_charge_e": 0.56, "work_function_eV": 5.16, "largest_move_of_a_slab_atom_Å": 0.13, "the_last_copy's_wavenumbers_cm-1": "182 198 269", "structure_Å": "Si 4.01 7.00 1.93; Si 1.31 0.73 1.93; Si 4.06 0.79 1.94; Si 2.73 4.68 1.92; Si -1.34 7.00 1.93; Si 9.43 2.32 1.92; Si 2.58 9.27 1.89; Si 6.74 7.05 1.91; Si 5.44 3.18 1.90; Si -0.02 4.69 1.94"}}, {"copies": 12, "per_nm²": 11.9, "each_further_copy_eV": {"rev-vdW-DF2": -0.58, "r²SCAN+rVV10": -0.57, "optB88-vdW": -0.35, "RPBE": -0.34, "range": "0.24 eV, 52% of their mean size (0.23 eV without RPBE)", "signs": "agree"}, "mean_of_all_copies_eV": {"rev-vdW-DF2": -1.21, "r²SCAN+rVV10": -1.22, "optB88-vdW": -1.05, "RPBE": -0.84}, "in_rev-vdW-DF2": {"copies_by_their_bonds": {"Si to 3 Rh": 12}, "bonds_to_the_slab_Å": {"Si–Rh": "2.38 to 2.52"}, "to_the_nearest_other_copy_Å": "2.57 to 2.75", "contacts_of_bonding_length_between_copies": {"Si–Si": 15}, "mean_bader_charge_e": 0.49, "work_function_eV": 5.19, "largest_move_of_a_slab_atom_Å": 0.32, "the_last_copy's_wavenumbers_cm-1": "215 230 259", "structure_Å": "Si 3.99 6.85 1.99; Si 0.06 9.09 2.03; Si 2.62 0.10 1.95; Si 6.74 5.39 1.94; Si -1.21 2.42 1.99; Si -1.32 6.86 1.99; Si -3.98 2.64 2.03; Si 2.63 9.10 2.01; Si 3.84 2.41 1.99; Si 0.05 4.67 1.95; Si 0.05 0.11 1.95; Si 2.63 4.67 1.95"}}, {"copies": 14, "per_nm²": 13.9, "each_further_copy_eV": {"rev-vdW-DF2": -0.22, "r²SCAN+rVV10": -0.3, "optB88-vdW": -0.07, "RPBE": -0.02, "range": "0.28 eV, 184% of their mean size (0.23 eV without RPBE)", "signs": "too near zero to tell"}, "mean_of_all_copies_eV": {"rev-vdW-DF2": -1.07, "r²SCAN+rVV10": -1.09, "optB88-vdW": -0.91, "RPBE": -0.72}, "in_rev-vdW-DF2": {"copies_by_their_bonds": {"Si to 3 Rh": 13, "Si to 1 Rh": 1}, "bonds_to_the_slab_Å": {"Si–Rh": "2.33 to 2.81"}, "to_the_nearest_other_copy_Å": "2.35 to 2.61", "contacts_of_bonding_length_between_copies": {"Si–Si": 21}, "mean_bader_charge_e": 0.42, "work_function_eV": 4.93, "largest_move_of_a_slab_atom_Å": 0.44, "the_last_copy_is_bonded": "Si to 3 Rh", "the_last_copy's_wavenumbers_cm-1": "216 264 361", "structure_Å": "Si 2.76 7.97 1.92; Si 1.70 5.13 2.07; Si -0.02 6.24 3.24; Si -1.43 2.51 1.98; Si 4.18 2.45 1.98; Si 5.10 9.13 1.94; Si 3.09 -0.08 2.01; Si 6.63 5.00 2.25; Si -0.04 8.24 1.93; Si 4.12 5.01 2.13; Si 6.85 7.44 2.19; Si 1.31 2.59 2.01; Si 6.73 2.39 1.92; Si 9.07 5.09 2.04"}}, {"copies": 16, "per_nm²": 15.9, "each_further_copy_eV": {"rev-vdW-DF2": -0.14, "r²SCAN+rVV10": -0.12, "optB88-vdW": 0.42, "RPBE": 0.06, "range": "0.56 eV, 303% of their mean size (0.56 eV without RPBE)", "signs": "differ"}, "mean_of_all_copies_eV": {"rev-vdW-DF2": -0.95, "r²SCAN+rVV10": -0.97, "optB88-vdW": -0.74, "RPBE": -0.62}, "in_rev-vdW-DF2": {"copies_by_their_bonds": {"Si to 3 Rh": 16}, "bonds_to_the_slab_Å": {"Si–Rh": "2.48"}, "to_the_nearest_other_copy_Å": "2.69 to 2.70", "contacts_of_bonding_length_between_copies": {"Si–Si": 48}, "mean_bader_charge_e": 0.39, "work_function_eV": 5.14, "largest_move_of_a_slab_atom_Å": 0.11, "the_last_copy's_wavenumbers_cm-1": "203 203 224", "structure_Å": "Si 4.04 7.00 2.05; Si 0.00 9.34 2.05; Si -2.70 9.34 2.05; Si 6.74 7.00 2.05; Si 4.04 2.33 2.05; Si 2.70 4.67 2.05; Si -1.35 7.00 2.05; Si 9.43 2.33 2.05; Si 2.69 9.34 2.05; Si 8.09 4.67 2.05; Si 6.74 2.33 2.05; Si 0.00 4.67 2.05; Si 1.35 2.33 2.05; Si 5.39 4.67 2.05; Si 1.35 7.00 2.05; Si 0.00 0.00 2.05"}}], "denser_layers": "With 17 copies DFT's relaxations left no such layer: a copy rose out of contact with the slab (5 starts). So the last row is where the search ended, and a real layer may saturate before or after it.", "whether_the_methods_agree_on_further_copies": {"margin_eV": 0.05, "on_each_member's_sign": {"agree": 6, "disagree": 1, "too_close_to_tell": 1}, "on_each_pair's_order": {"agree": 25, "disagree": 0, "too_close_to_tell": 3}}, "run_times": ["a search for a fragment's layers with the learned potential PET-MAD (84 atoms): 1,274 s on 16 vCPUs (AMD EPYC).", "anneals by molecular dynamics, and relaxations with a learned potential, and not DFT, 9 runs (65 to 81 atoms): 73 to 108 s each on one shared H100.", "relaxations with a learned potential, and not DFT, 9 runs (65 to 81 atoms): 1 to 3 s each on one shared H100.", "rev-vdW-DF2 relaxation of a slab in our DFT code, 37 runs (64 to 81 atoms): 27 to 125 s each on 16 vCPUs (AMD EPYC, Intel Xeon).", "rev-vdW-DF2 single point on a slab in our DFT code, with a search for lower electronic states, 10 runs (64 to 80 atoms): 21 to 312 s each on 16 vCPUs (AMD EPYC).", "r²SCAN+rVV10 single point on a slab in our DFT code, with a search for lower electronic states, 9 runs (64 to 80 atoms): 94 to 188 s each on 16 vCPUs (AMD EPYC, Intel Xeon).", "optB88-vdW single point on a slab in our DFT code, with a search for lower electronic states, 9 runs (64 to 80 atoms): 34 to 51 s each on 16 vCPUs (AMD EPYC).", "RPBE single point on a slab in our DFT code, with a search for lower electronic states, 9 runs (64 to 80 atoms): 26 to 46 s each on 16 vCPUs (AMD EPYC).", "rev-vdW-DF2 force constants of an adsorbate by finite differences in our DFT code, 8 runs (65 to 80 atoms): 55 to 93 s each on 16 vCPUs (AMD EPYC)."]}